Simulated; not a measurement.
{"formula": "GeO2", "space_group": "P4_2/mnm", "property": "a dopant's or impurity's charge states, levels and formation energy", "of": {"defect": "interstitial Pt"}, "series": ["Guests between the atoms in GeO2 (P4_2/mnm)", "Pt between the atoms in different crystals"], "results": {"r²SCAN": {"method": {"name": "r²SCAN supercell at one k-point, searched from several starting structures in PBEsol, with more supplied afterwards, corrected for its size, and set against HSE06's band edges, with the energies of the states that are stable or nearly so from a larger supercell of 234 atoms", "program": "VASP 6.6.1 for the supercells and the alignment of the band edges, and our DFT code for the host's permittivities, gap in HSE06 and competing phases, with our own scripts for the search, the relaxations and the size correction", "known_error": "As it's run here, against 10 measured levels of interstitials (all in Si or Ge), this method was 0.08 eV off on average, or 7% of the gap (18% at worst), where guessing mid-gap is 27% off. Any that it didn't find in the gap (2) count as at its edge. That passed our mark. As it's run here, against 33 measured levels of 4d and 5d metals on a site (21 in Si or Ge), this method was 0.18 eV off on average, or 14% of the gap (35% at worst), and mostly too high, where guessing mid-gap is 26% off. Any that it didn't find in the gap (5) count as at its edge. That passed our mark. The tests of the method as it's run here weren't blind: the calculation, and our rules for which values count, were refined after results on those cases had been seen, though nothing was fitted to them. Formation energies were checked only for 8 interstitial 3d metals in Si, and were 0.43 eV (16%) from measured ones on average, and mostly too low.", "formation_energies": "They are VASP's, all lowered by 0.82 eV, which is our DFT code's difference from it on single points at a charge of +4, each with its own elements. That is because VASP's PAW files here are lighter. At a charge of 0 the shifted energy still lies about 0.50 eV below our DFT code's. The codes' difference can change with the guest's valence and bonds, so at another charge most of that shift may not apply."}, "values": {"host_band_gap_in_HSE06_eV": 3.76, "stable_charges": [4, 2, 1, 0], "further_charges_may_be_stable": true, "transition_levels": [{"charges": "+4/+2", "above_valence_band_eV": 2.0, "below_conduction_band_eV": 1.75}, {"charges": "+2/+1", "above_valence_band_eV": 2.92, "below_conduction_band_eV": 0.83}, {"charges": "+1/0", "above_valence_band_eV": 2.93, "below_conduction_band_eV": 0.83}], "formation_energy_with_fermi_level_at_valence_band_top_eV": {"+4": -1.34, "+3": 0.96, "+2": 2.67, "+1": 5.59, "0": 8.52}, "formation_energy_with_fermi_level_in_mid_gap_eV": null, "growth_for_these_energies": {"favours_the_defect": "most", "chemical_potentials_from_elements_at_0_K_eV": {"Pt": 0.0}, "in_equilibrium_with": ["elemental Pt"]}, "unpaired_electrons": {"+4": 0, "+2": 0, "+1": 1, "0": 0}}, "bader_charges": {"method": "Bader's partition of r²SCAN's density in our DFT code, on VASP's structures and spins, in units of e. They are usually much smaller than formal charges.", "by_the_cell's_charge": {"+4": {"guest": 1.77, "nearest_neighbours": [{"element": "O", "count": 6, "mean_charge": -1.15, "in_the_perfect_crystal": -1.3}]}, "+2": {"guest": 0.94, "nearest_neighbours": [{"element": "Ge", "count": 1, "mean_charge": 2.35, "in_the_perfect_crystal": 2.61}, {"element": "O", "count": 4, "mean_charge": -1.17, "in_the_perfect_crystal": -1.3}]}, "+1": {"guest": 0.6, "nearest_neighbours": [{"element": "Ge", "count": 1, "mean_charge": 2.27, "in_the_perfect_crystal": 2.61}, {"element": "O", "count": 4, "mean_charge": -1.22, "in_the_perfect_crystal": -1.3}]}, "0": {"guest": 0.16, "nearest_neighbours": [{"element": "Ge", "count": 1, "mean_charge": 2.36, "in_the_perfect_crystal": 2.61}, {"element": "O", "count": 2, "mean_charge": -1.15, "in_the_perfect_crystal": -1.3}]}}}, "second_code": {"method": "Our DFT code repeated the stable states in r²SCAN as single points on VASP's structures and spins, with its own PAW files and its own energies of the elements. It then searched each for a lower electronic state, with the spin free and the atoms held. The structures, the band edges, any change in a larger supercell and any hydrogen-like estimate are taken from the first calculation, so those aren't checked.", "levels_above_valence_band": {"(+4/+2)": {"VASP_eV": 2.0, "dft_eV": 2.11, "difference_as_percent_of_the_gap": 2.8}, "(+2/+1)": {"VASP_eV": 2.92, "dft_eV": 2.95, "difference_as_percent_of_the_gap": 0.6}, "(+1/0)": {"VASP_eV": 2.93, "dft_eV": 3.19, "difference_as_percent_of_the_gap": 7.0}}, "search_by_charge": {"+4": "It found no state more than 0.05 eV lower.", "+2": "It found no state more than 0.05 eV lower.", "+1": "It found no state more than 0.05 eV lower.", "0": "It found no state more than 0.05 eV lower."}}, "g0w0": {"method": "Our DFT code ran G₀W₀ from r²SCAN, without spin–orbit coupling, on the host's own cell, with a k-mesh of 5×3×3, and on the defect's closed shells, with the supercell's 96 sites and one k-point. A closed shell's quasiparticle gives the level with the atoms held, and our own code corrects that for the cell's size, taking its charge as a point. VASP's energy of the relaxation that follows is added where an electron leaves, and subtracted where one arrives. A level that takes several electrons at once is the mean of its steps. These levels weren't converged in the cell's size or checked against measurements, and a d or f level can depend strongly on the functional from which G₀W₀ starts.", "host's_gap_eV": 4.47, "levels": {"(+4/+2)": {"r²SCAN's_level_as_percent_of_HSE06's_gap": 53, "no_value_in_G₀W₀": "Some of the charge went to a band."}, "(+2/+1)": {"r²SCAN's_level_as_percent_of_HSE06's_gap": 78, "G₀W₀'s_level_above_its_valence_band_eV": 3.39, "as_percent_of_its_gap": 76, "steps": [{"from_charge": 2, "to_charge": 1, "G₀W₀'s_level_with_the_atoms_held_eV": 4.62, "r²SCAN's_relaxation_energy_eV": 1.0, "change_in_a_larger_supercell_eV": -0.23}]}, "(+1/0)": {"r²SCAN's_level_as_percent_of_HSE06's_gap": 78, "G₀W₀'s_level_above_its_valence_band_eV": 3.12, "as_percent_of_its_gap": 70, "steps": [{"from_charge": 0, "to_charge": 1, "G₀W₀'s_level_with_the_atoms_held_eV": 1.78, "r²SCAN's_relaxation_energy_eV": 1.41, "change_in_a_larger_supercell_eV": -0.07}]}}}}, "HSE06": {"method": {"name": "HSE06 supercell at one k-point, with the atoms relaxed from where r²SCAN left them after a search in PBEsol, and from the structures that were supplied afterwards, and corrected for its size, with r²SCAN's changes of energy in a larger supercell of 234 atoms", "program": "Our DFT code, after the semilocal runs in VASP 6.6.1, with our own scripts for the search, the relaxations and the size correction", "known_error": "As it's run here, against 9 measured levels of interstitials (all in Si or Ge), this method was 0.13 eV off on average, or 12% of the gap (28% at worst), where guessing mid-gap is 26% off. Any that it didn't find in the gap (2) count as at its edge. That missed our pass mark, since it lacked over a fifth of the levels. It gave no value for 1 more. As it's run here, against 33 measured levels of 4d and 5d metals on a site (21 in Si or Ge), this method was 0.12 eV off on average, or 10% of the gap (32% at worst), and mostly too high, where guessing mid-gap is 26% off. Any that it didn't find in the gap (6) count as at its edge. That passed our mark. The tests of the method as it's run here weren't blind: the calculation, and our rules for which values count, were refined after results on those cases had been seen, though nothing was fitted to them."}, "values": {"host_band_gap_eV": 3.78, "stable_charges": [4, 2, 1, 0], "further_charges_may_be_stable": true, "transition_levels": [{"charges": "+4/+2", "above_valence_band_eV": 2.12, "below_conduction_band_eV": 1.66}, {"charges": "+2/+1", "above_valence_band_eV": 2.93, "below_conduction_band_eV": 0.84}, {"charges": "+1/0", "above_valence_band_eV": 3.36, "below_conduction_band_eV": 0.42}]}}, "DD-RSH-CAM": {"method": {"name": "DD-RSH-CAM supercell at one k-point, with the atoms relaxed from where r²SCAN left them after a search in PBEsol, and from the structures that were supplied afterwards, and corrected for its size, with r²SCAN's changes of energy in a larger supercell of 234 atoms", "program": "Our DFT code, after the semilocal runs in VASP 6.6.1, with our own scripts for the search, the relaxations and the size correction", "known_error": "As it's run here, against 9 measured levels of interstitials (all in Si or Ge), this method was 0.23 eV off on average, or 20% of the gap (54% at worst), and mostly too high, where guessing mid-gap is 26% off. Any that it didn't find in the gap (2) count as at its edge. That missed our pass mark, since it lacked over a fifth of the levels. It gave no value for 1 more. As it's run here, against 31 measured levels of 4d and 5d metals on a site (21 in Si or Ge), this method was 0.17 eV off on average, or 13% of the gap (32% at worst), and mostly too high, where guessing mid-gap is 25% off. Any that it didn't find in the gap (6) count as at its edge. That passed our mark. It gave no value for 2 more. The tests of the method as it's run here weren't blind: the calculation, and our rules for which values count, were refined after results on those cases had been seen, though nothing was fitted to them."}, "values": {"host_band_gap_eV": 5.19, "stable_charges": [4, 2, 1, 0], "further_charges_may_be_stable": true, "transition_levels": [{"charges": "+4/+2", "above_valence_band_eV": 3.09}, {"charges": "+2/+1", "above_valence_band_eV": 3.82, "below_conduction_band_eV": 1.37}, {"charges": "+1/0", "above_valence_band_eV": 4.75, "below_conduction_band_eV": 0.45}]}}}, "explaining_quantities": {"about": "These are for the first supercell, and the charges that came out stable, except those whose energy is only an estimate. Each functional relaxes from the last one's structure, and stops once it's predicted to gain under 8 meV more (16 in r²SCAN, after its first step), so distances may be a few hundredths of an Å off its own minimum, or still the last one's. One k-point can split bonds that should be equal, by as much as 6% for a soft centre in a narrow gap, and so a splitting of that size doesn't show a real distortion. A guest's move off its site may be false too. Orbitals are Kohn–Sham ones at the supercell's one k-point, which misses the band edges, and count from that functional's own valence-band top with no correction for the cell's charge, so they aren't transition levels. The nearest atoms needn't all be bonded.", "host_band_edges_on_r²SCAN's_structure_with_the_mean_potentials_aligned": {"r²SCAN": {"valence_band_top_eV": 0.0, "conduction_band_bottom_eV": 2.48}, "HSE06": {"valence_band_top_eV": -0.94, "conduction_band_bottom_eV": 2.82}}, "host_static_permittivity_in_r²SCAN_principal_values": [10.5, 14.3, 14.3], "r²SCAN": {"moments_and_shares": "within VASP's atomic spheres", "by_charge": {"+4": {"nearest_atoms_Å": {"O": [1.92, 1.93, 2.0, 2.01]}, "largest_move_of_a_host_atom_Å": 2.64, "the_cell's_moment_μB": 0, "highest_filled_orbital": {"eV": 0.25, "percent_on_the_guest": 44}, "lowest_empty_orbital": {"eV": 3.35}}, "+2": {"nearest_atoms_Å": {"O": [1.9, 1.9, 1.95, 2.24, 2.32], "Ge": [2.31]}, "largest_move_of_a_host_atom_Å": 1.14, "the_cell's_moment_μB": 0, "highest_filled_orbital": {"eV": 0.81, "percent_on_the_guest": 47}, "lowest_empty_orbital": {"eV": 3.19, "percent_on_the_guest": 36}}, "+1": {"nearest_atoms_Å": {"O": [1.94, 1.94, 2.07, 2.26], "Ge": [2.24]}, "largest_move_of_a_host_atom_Å": 1.03, "the_cell's_moment_μB": 1, "moment_on_the_guest_μB": 0.6, "highest_filled_orbital": {"eV": 2.12, "percent_on_the_guest": 55}, "lowest_empty_orbital": {"eV": 3.35, "percent_on_the_guest": 33}}, "0": {"nearest_atoms_Å": {"O": [1.92], "Ge": [2.25, 2.4, 2.4]}, "largest_move_of_a_host_atom_Å": 0.85, "the_cell's_moment_μB": 0, "highest_filled_orbital": {"eV": 1.41, "percent_on_the_guest": 40}, "lowest_empty_orbital": {"eV": 3.59, "percent_on_the_guest": 4}}}}, "HSE06": {"moments_and_shares": "Hirshfeld's and Voronoi's, in our DFT code", "by_charge": {"+4": {"nearest_atoms_Å": {"O": [1.92, 1.93, 1.97, 1.97, 1.99, 1.99]}, "largest_move_of_a_host_atom_Å": 2.63, "the_cell's_moment_μB": 0, "highest_filled_orbital": {"eV": 0.16, "percent_on_the_guest": 34}, "lowest_empty_orbital": {"eV": 4.76, "percent_on_the_guest": 16}}, "+2": {"nearest_atoms_Å": {"O": [1.9, 1.9, 1.95, 2.21, 2.33], "Ge": [2.3]}, "largest_move_of_a_host_atom_Å": 1.15, "the_cell's_moment_μB": 0, "highest_filled_orbital": {"eV": 0.82, "percent_on_the_guest": 39}, "lowest_empty_orbital": {"eV": 4.65, "percent_on_the_guest": 20}}, "+1": {"nearest_atoms_Å": {"O": [1.94, 1.94, 2.07, 2.25], "Ge": [2.23]}, "largest_move_of_a_host_atom_Å": 1.04, "the_cell's_moment_μB": 1, "moment_on_the_guest_μB": 0.62, "highest_filled_orbital": {"eV": 2.34, "percent_on_the_guest": 47}, "lowest_empty_orbital": {"eV": 4.73, "percent_on_the_guest": 22}}, "0": {"nearest_atoms_Å": {"O": [1.9, 2.09], "Ge": [2.25, 2.42]}, "largest_move_of_a_host_atom_Å": 0.83, "the_cell's_moment_μB": 0, "highest_filled_orbital": {"eV": 1.92, "percent_on_the_guest": 35}, "lowest_empty_orbital": {"eV": 4.95, "percent_on_the_guest": 3}}}}, "DD-RSH-CAM": {"moments_and_shares": "Hirshfeld's and Voronoi's, in our DFT code", "by_charge": {"+4": {"nearest_atoms_Å": {"O": [1.92, 1.92, 1.96, 1.97]}, "largest_move_of_a_host_atom_Å": 2.62, "the_cell's_moment_μB": 0, "highest_filled_orbital": {"eV": 0.08, "percent_on_the_guest": 31}, "lowest_empty_orbital": {"eV": 6.3, "percent_on_the_guest": 12}}, "+2": {"nearest_atoms_Å": {"O": [1.89, 1.89, 1.94, 2.21, 2.33], "Ge": [2.32]}, "largest_move_of_a_host_atom_Å": 1.17, "the_cell's_moment_μB": 0, "highest_filled_orbital": {"eV": 0.9, "percent_on_the_guest": 39}, "lowest_empty_orbital": {"eV": 6.22, "percent_on_the_guest": 15}}, "+1": {"nearest_atoms_Å": {"O": [1.93, 1.93, 2.06, 2.27], "Ge": [2.23]}, "largest_move_of_a_host_atom_Å": 1.07, "the_cell's_moment_μB": 1, "moment_on_the_guest_μB": 0.66, "highest_filled_orbital": {"eV": 2.54, "percent_on_the_guest": 46}, "lowest_empty_orbital": {"eV": 6.32, "percent_on_the_guest": 11}}, "0": {"nearest_atoms_Å": {"O": [1.89, 2.08, 2.42], "Ge": [2.25]}, "largest_move_of_a_host_atom_Å": 0.81, "the_cell's_moment_μB": 0, "highest_filled_orbital": {"eV": 2.43, "percent_on_the_guest": 38}, "lowest_empty_orbital": {"eV": 6.48, "percent_on_the_guest": 2}}}}}, "structure": {"host": {"relaxed_in": "r²SCAN", "relaxed_by": "our DFT code", "cell": {"a": 4.412, "c": 2.87}, "sites": [["Ge", "2a", 0, 0, 0], ["O", "4f", 0.3061, 0.3061, 0]], "starting_structure": "a measured one from the Crystallography Open Database"}, "defect_in_r²SCAN": {"supercell_vectors_Å": [[0.0, 8.823, -5.74], [8.823, 0.0, -5.74], [-8.823, 0.0, -5.74]], "the_16_nearest_atoms_from_the_guest_by_charge_Å": {"+4": [["O", 1.35, 1.36, -0.02], ["O", -0.92, 0.79, 1.5], ["O", -0.89, 0.82, -1.57], ["O", 0.91, -0.91, 1.51], ["O", -1.31, -1.5, -0.09], ["O", 0.85, -0.93, -1.56], ["Ge", -0.46, -2.22, -1.54], ["Ge", -0.04, -0.07, 2.88], ["Ge", -0.01, 0.08, -3.02], ["O", -1.34, 2.95, -0.03], ["O", 1.17, -3.04, -0.14], ["O", -3.07, 1.28, -0.05], ["Ge", -2.23, 2.1, 1.39], ["Ge", 2.19, 2.13, 1.43], ["O", 1.3, 1.29, 2.84], ["Ge", 2.18, 2.12, -1.48]], "+2": [["O", -0.31, 0.07, 1.87], ["O", -0.33, 0.05, -1.87], ["O", 1.94, 0.24, 0.0], ["O", -2.23, 0.17, 0.0], ["Ge", 0.75, -2.19, 0.0], ["O", -0.92, 2.13, 0.0], ["Ge", -1.76, 1.27, -1.54], ["Ge", -1.76, 1.27, 1.55], ["O", -0.97, -2.57, 0.0], ["O", 1.46, -2.0, 1.61], ["O", 1.46, -2.0, -1.61], ["O", 1.32, 2.44, -1.44], ["O", 1.32, 2.44, 1.44], ["Ge", 0.52, -1.08, 2.97], ["Ge", 0.52, -1.08, -2.97], ["Ge", 2.73, 1.14, -1.46]], "+1": [["O", -0.09, 0.5, 1.87], ["O", -0.09, 0.49, -1.87], ["O", 0.17, -2.06, 0.0], ["Ge", -2.13, -0.69, 0.0], ["O", 2.03, 0.99, 0.0], ["O", 0.24, 2.61, 0.0], ["Ge", 1.15, 1.87, -1.52], ["Ge", 1.16, 1.87, 1.52], ["O", -2.65, 1.0, 0.0], ["O", -2.09, -1.39, 1.63], ["O", -2.09, -1.39, -1.63], ["O", 2.37, -1.27, -1.43], ["O", 2.38, -1.27, 1.43], ["Ge", -1.13, -0.45, 2.96], ["Ge", -1.13, -0.45, -2.96], ["Ge", 1.09, -2.71, 1.44]], "0": [["O", 1.08, -1.59, -0.01], ["O", -1.16, 1.75, 0.01], ["Ge", 2.19, 0.48, 0.01], ["Ge", -0.27, -1.88, 1.46], ["Ge", -0.26, -1.9, -1.44], ["O", 1.16, 1.49, -1.53], ["O", 1.16, 1.49, 1.55], ["O", -1.91, -0.52, -1.43], ["O", -1.91, -0.52, 1.45], ["Ge", -2.75, 0.37, 0.01], ["O", -1.17, -2.71, 0.01], ["O", 0.55, -0.93, -2.87], ["Ge", -0.31, 2.68, -1.46], ["Ge", -0.31, 2.68, 1.47], ["O", 0.54, -0.92, 2.89], ["O", 2.83, -0.38, -1.47]]}}}, "notes": {"on all the methods": ["Charges from +4 to 0 were calculated, in a supercell of 96 atoms whose images lie 10.5 Å apart. There, at one mean-value k-point, away from Γ, VASP relaxed 144 defect structures with PBEsol, and then, with r²SCAN, the best at each charge that the defect held. A relaxation stops, often at its first step in the second functional, once it is predicted to gain under 4 meV more in the first or 8 meV in the second (16 after its first step), and that gain is counted. One that runs out of steps may have up to 50 meV left. The size correction (after Kumagai and Oba) uses a static permittivity of 10.5 to 14.3 by axis. Of the structures in PBEsol, 112 began from random places, at charges of +4, +3, +2, +1 and 0, and two of these came to no usable end. An earlier best structure at each such charge was also relaxed further in PBEsol, towards a tolerance of 0.2 meV. Where PBEsol left other forms near the best there, the lowest few were relaxed in r²SCAN too. Last, five in PBEsol began from the best structure of a nearby charge. That stage, with its finds carried to nearby charges, lowered the first supercell's own state by 0.46 eV at +2 and 0.14 eV at +1. After all that, two more structures were supplied, since other runs of ours suggested a lower state or a further stable charge. At +4 and +3 there were two that we had reached by relaxations, at this charge or others, from a starting structure with the guest in a host atom's place and that atom beside it. Each was relaxed in r²SCAN in the first supercell and, if it was sound there, in the larger one, which decides. That lowered r²SCAN's own state by 0.74 eV at +4. At +3 it gave no clearly lower state that is counted in r²SCAN. Each form that we had reached so was also tried in PBEsol at any nearby charge where it seemed promising, and only the best were supplied.", "No charge more positive than +4 was calculated, though it may reach one, so a level may be missing, and the formation energy too high.", "But for what was supplied, only its likeliest places and some random ones were calculated, so a lower one may have been missed.", "A guest that takes a host atom's site, and leaves that atom between the others, can count as this defect too, but the search often misses such forms. The values aren't compared with those of the two as separate defects, which may cost less.", "At a charge of +4 it has in effect taken one Ge's site in the first supercell, so the atom without a site is the host's.", "Only the nearest neighbours are listed, so longer bonds may be left out.", "Every value leaves out spin–orbit coupling, which in r²SCAN hardly changes the host's gap. It is strong in the 5d shell of Pt, so any level or spin that involves that shell is less sure.", "The host was relaxed with its symmetry kept. On a coarser k-mesh that both codes took, VASP's gap with the supercell's PAW files differs from our DFT code's in HSE06 by −0.042 eV (−1.1%), and in DD-RSH-CAM by −0.134 eV (−2.6%). The conduction-band bottom is set by our DFT code's gap, so depths below it from VASP's cells would change by as much against VASP's own.", "DD-RSH-CAM's share of exact exchange comes from the electronic permittivity in r²SCAN, and wasn't made self-consistent. Fitted to the screening in the random-phase approximation on r²SCAN's bands, its inverse range is 1.53 Å⁻¹.", "The search can still miss a lower structure. In 91 settled defects of a random sample, twelve further random starting structures at each charge that they held lowered the least energy at some Fermi level by over 0.1 eV in 11, in r²SCAN's first supercell. The median of those falls was 0.4 eV (17% of the gap), and the largest 1.9 eV. Counting unstable charges too, 27 of 424 states fell by over 0.1 eV. This record's search had one more round than was tested there, and how often that still misses a structure wasn't measured.", "At a charge of +2 and +1, the search's last stage replaced its earlier state, for a gain of under 0.5 eV. That earlier state could still be the lower in a larger supercell or a hybrid.", "To scale any error here, 0.1 eV is 2.7% of this crystal's gap in HSE06. The tests and other runs of ours that the methods' notes cite mostly used earlier builds of the programs."], "on r²SCAN": ["In r²SCAN the two codes differ on the level (+1/0) by 0.26 eV, or 7% of the gap.", "Aligned by the mean electrostatic potential, HSE06's valence-band top lies 0.94 eV below r²SCAN's, and its conduction-band bottom 0.34 eV above r²SCAN's, whose gap is 2.48 eV with the supercell's settings. Unless it is said below, a deep level stays put while those edges move, so its depth changes by that edge's shift.", "With r²SCAN, VASP also relaxed the states that are stable or nearly so in a larger supercell, of 234 atoms whose images lie 13.5 Å apart, and corrected them likewise. That changed their energies by −0.02 eV at +4, −0.21 eV at +3, −0.08 eV at +2, −0.30 eV at +1 and −0.38 eV at 0. The results include those changes, while the structures and the relaxation that follows a capture are the first cell's. Any other charge takes the change of the nearest one that was repeated. Counting from the valence-band top, the first cell alone gave (+4/+2) at 2.03 eV; (+2/0) at 3.07 eV. A still larger cell might move (+2/+1) by up to as much again, either way.", "The level (+4/+2) takes more than one electron at once (negative U), and there the charge +3 lies 0.30 eV higher.", "At a charge of +4, it has 6 O at 1.92 to 2.01 Å, and one Ge atom has moved 2.6 Å away from it. At a charge of +2, it has 4 O at 1.90 to 2.24 Å and 1 Ge at 2.31 Å, and one Ge atom has moved 1.1 Å away from it. At a charge of +1, with one unpaired electron and 64% of the atoms' spin on one Pt, it has 4 O at 1.94 to 2.26 Å and 1 Ge at 2.24 Å, and one Ge atom has moved 1.0 Å away from it. At a charge of 0, it has 2 O at 1.92 to 2.10 Å and 1 Ge at 2.25 Å, and one O atom has moved 0.9 Å away from it.", "At a charge of +3 the defect can capture an electron from the conduction-band bottom, which frees 2.05 eV. Its luminescence isn't settled, since in one parabola the forces would account for under half of the relaxation within the cell (as where a bond forms or breaks, or more rarely where one k-point sets the two states' unlike orientations apart in energy). The atoms then move, by 19.3 amu^½ Å in mass-weighted distance. Any error in HSE06's gap passes into these energies. This capture is at the level (+3/+2), 1.71 eV above the valence-band top and 2.05 eV below the conduction-band bottom. That isn't among the levels above, since the state at a charge of +3 misses being stable by 0.30 eV where it comes nearest. In that state, with one unpaired electron and 56% of the atoms' spin on one Pt, it has 6 O at 1.93 to 2.22 Å.", "Where Pt has a partly filled d or f shell, its levels are less sure, since r²SCAN misplaces such a shell. No run was made at a negative charge, since the search stops where PBEsol shows no level of the defect's own for more electrons, so such a state isn't ruled out.", "These numbers aren't settled, and are only for information. In mid-gap the formation energy came out at 6.17 eV.", "With the Fermi level less than 0.34 eV above the valence-band top its energy is below zero, so it would form until it had pushed the Fermi level back.", "The size correction reaches 2.8 eV in the first supercell, so the energy at a charge of +4 and +3 is less sure. The charge +1 is stable by only 0.01 eV, which is within this method's error, so it may not be stable at all. HSE06 often makes so wide a gap too narrow, by a few tenths of an eV or, in the widest, by over 2 eV, so levels may lie further from one edge or both than is given, and one just inside the true gap may be missed. The edges' error also passes into the formation energies of charged states, and of those with a shallow or localised carrier.", "The chemical potentials rest on energies at 0 K in r²SCAN, by our DFT code, of the elements, the host and any competing phases, each relaxed within its symmetry and searched for lower magnetic states in small cells. Those phases were picked from lists of known and predicted crystals by earlier calculations and learned potentials' estimates, so one may have been missed. Unmeasured cells that seem to be only the host with a little of the guest weren't counted."], "on HSE06": ["Our DFT code then relaxed the perfect cell and seven of the defect's structures in HSE06, on the same lattice. The perfect cell's atoms moved by up to 0.01 Å, which gained 0.04 eV, and the defect's structures were given the same moves beforehand. The valence-band top and the gap of 3.78 eV are HSE06's by our DFT code for the crystal's own cell, whose atoms were relaxed likewise, but on a k-mesh and with its symmetry kept. That widened the gap by 0.02 eV.", "At each structure's end our DFT code searched for a lower electronic state, with the net spin free. The atoms were held in that search, so it can miss a state that is lower only once they have moved. For the states that count it found none more than 0.03 eV lower.", "Last, this hybrid relaxed the defect straight from each supplied structure. At +4 that gave the state that counts, whose gain on relaxing is from there. At +3 that gave no clearly lower state that is counted.", "With r²SCAN, VASP also relaxed the states that are stable or nearly so in a larger supercell, of 234 atoms whose images lie 13.5 Å apart, and corrected them likewise. That changed their energies by −0.02 eV at +4, −0.21 eV at +3, −0.08 eV at +2, −0.30 eV at +1 and −0.38 eV at 0. HSE06 wasn't run in that cell, and its energies at those charges are given the same changes. A still larger cell might move a level by up to as much again, either way. Any other charge takes the change of the nearest one that was repeated.", "As the Fermi level rises through the gap, the defect's charge goes from +4 to +2, then +1, then 0. (+4/+2) lies 2.12 eV above the valence-band top and 1.66 eV below the conduction-band bottom. It takes more than one electron at once (negative U), and there the charge +3 lies 0.50 eV higher. (+2/+1) lies 2.93 eV above the valence-band top and 0.84 eV below the conduction-band bottom. (+1/0) lies 3.36 eV above the valence-band top and 0.42 eV below the conduction-band bottom. No negative state was found to be stable in the gap.", "Counting from the valence-band top, the study from r²SCAN's energies, in HSE06's gap of 3.76 eV on r²SCAN's structure, has (+4/+2) at 2.00 eV; (+2/+1) at 2.92 eV; (+1/0) at 2.93 eV.", "At a charge of +4, it has 6 O at 1.92 to 1.99 Å, and one Ge atom has moved 2.6 Å away from it. At a charge of +2, it has 4 O at 1.90 to 2.21 Å and 1 Ge at 2.30 Å, and one Ge atom has moved 1.1 Å away from it. At a charge of +1, with one unpaired electron and 62% of the atoms' spin on one Pt, it has 4 O at 1.94 to 2.25 Å and 1 Ge at 2.23 Å, and one Ge atom has moved 1.0 Å away from it. At a charge of 0, it has 2 O at 1.90 to 2.09 Å and 1 Ge at 2.25 Å, and one O atom has moved 0.8 Å away from it.", "The defect's own relaxation in HSE06 gained 0.14 eV at +4, 0.10 eV at +3, 0.05 eV at +2, 0.05 eV at +1 and 0.07 eV at 0.", "The following capture's numbers are only for information, and aren't settled, since one of its two states isn't counted as stable. At a charge of +3 the defect can capture an electron from the conduction-band bottom, which frees 2.16 eV. Its luminescence isn't settled, since in one parabola the forces would account for under half of the relaxation within the cell (as where a bond forms or breaks, or more rarely where one k-point sets the two states' unlike orientations apart in energy), so these numbers are only for information. Of that relaxation, 0.39 eV is the correction for the cell's size, mostly for the ions' polarisation beyond it. The motion and its forces are only those within the cell. By the forces that set off that motion, the phonons' mean energy is 53 meV, and so the Huang–Rhys factor is 37. That makes the band 0.76 eV wide at half its height in the cold, and 0.87 eV at 300 K. The two states' parabolas cross 0.00 eV up, which is the classical barrier to capture without light. Any error in HSE06's gap passes into these energies. This capture is at the level (+3/+2), 1.62 eV above the valence-band top and 2.16 eV below the conduction-band bottom. That isn't among the levels above, since the state at a charge of +3 misses being stable by 0.50 eV where it comes nearest. In that state, with one unpaired electron and 56% of the atoms' spin on one Pt, it has 6 O at 1.92 to 2.21 Å.", "Where Pt has a partly filled d or f shell, its levels are less sure, since its starting structures and spins come mostly from semilocal functionals, and a hybrid too can misplace such a shell. No run was made at a negative charge, since the search stops where PBEsol shows no level of the defect's own for more electrons, so such a state isn't ruled out.", "HSE06 often makes so wide a gap too narrow, by a few tenths of an eV or, in the widest, by over 2 eV, so levels may lie further from one edge or both than is given, and one just inside the true gap may be missed."], "on DD-RSH-CAM": ["Our DFT code then relaxed the perfect cell and seven of the defect's structures in DD-RSH-CAM, on the same lattice. The perfect cell's atoms moved by up to 0.01 Å, which gained 0.12 eV, and the defect's structures were given the same moves beforehand. The valence-band top and the gap of 5.19 eV are DD-RSH-CAM's by our DFT code for the crystal's own cell, whose atoms were relaxed likewise, but on a k-mesh and with its symmetry kept. That widened the gap by 0.04 eV. DD-RSH-CAM's share of exact exchange falls from 100% at short range to 25% at long range, which is the inverse of the crystal's electronic permittivity, and is half way between at 0.3 Å.", "At each structure's end our DFT code searched for a lower electronic state, with the net spin free. The atoms were held in that search, so it can miss a state that is lower only once they have moved. For the states that count it found none more than 0.03 eV lower.", "Last, this hybrid relaxed the defect straight from each supplied structure. At +4 and +3 that gave the state that counts, whose gain on relaxing is from there.", "With r²SCAN, VASP also relaxed the states that are stable or nearly so in a larger supercell, of 234 atoms whose images lie 13.5 Å apart, and corrected them likewise. That changed their energies by −0.02 eV at +4, −0.21 eV at +3, −0.08 eV at +2, −0.30 eV at +1 and −0.38 eV at 0. DD-RSH-CAM wasn't run in that cell, and its energies at those charges are given the same changes. A still larger cell might move a level by up to as much again, either way. Any other charge takes the change of the nearest one that was repeated. But the hybrid's state takes −0.08 eV at +3 instead, which is r²SCAN's change for another of its structures or spins.", "As the Fermi level rises through the gap, the defect's charge goes from +4 to +2, then +1, then 0. (+4/+2) lies 3.09 eV above the valence-band top and 2.10 eV below the conduction-band bottom. It takes more than one electron at once (negative U), and there the charge +3 lies 0.37 eV higher. (+2/+1) lies 3.82 eV above the valence-band top and 1.37 eV below the conduction-band bottom. (+1/0) lies 4.75 eV above the valence-band top and 0.45 eV below the conduction-band bottom. No negative state was found to be stable in the gap.", "Counting from the valence-band top, the study from r²SCAN's energies, in HSE06's gap of 3.8 eV, has (+4/+2) at 2.00 eV; (+2/+1) at 2.92 eV; (+1/0) at 2.93 eV. That puts (+4/+2) 1.75 eV, (+2/+1) 0.83 eV and (+1/0) 0.83 eV below HSE06's conduction-band bottom.", "At a charge of +2, it has 4 O at 1.89 to 2.21 Å, and one Ge atom has moved 1.2 Å away from it. At a charge of +1, with one unpaired electron and 65% of the atoms' spin on one Pt, it has 4 O at 1.93 to 2.27 Å and 1 Ge at 2.23 Å, and one Ge atom has moved 1.1 Å away from it. At a charge of 0, it has 2 O at 1.89 to 2.08 Å and 1 Ge at 2.25 Å, and one O atom has moved 0.8 Å away from it.", "The defect's own relaxation in DD-RSH-CAM gained 0.32 eV at +4, 0.36 eV at +3, 0.14 eV at +2, 0.12 eV at +1 and 0.20 eV at 0.", "The following capture's numbers are only for information, and aren't settled, since one of its two states isn't counted as stable. At a charge of +2 the defect can capture a hole from the valence-band top, which frees 2.72 eV. The atoms then rearrange, by 26.0 amu^½ Å in mass-weighted distance, and give 2.10 eV to phonons, so the emission peaks at 0.61 eV. Of that relaxation, 0.73 eV is the correction for the cell's size, mostly for the ions' polarisation beyond it. The motion and its forces are only those within the cell. An atom moves by 1.5 Å or more, even to the nearest copy of the final structure. Any error in DD-RSH-CAM's gap passes into these energies. So this capture's relaxation may include a step from one well to another, which one pair of parabolas doesn't describe, and no phonon energy, Huang–Rhys factor, barrier or width is given. This capture is at the level (+3/+2), 2.72 eV above the valence-band top and 2.48 eV below the conduction-band bottom. That isn't among the levels above, since the state at a charge of +3 misses being stable by 0.37 eV where it comes nearest. In that state, with one unpaired electron and 65% of the atoms' spin on one Pt, it has 6 O at 1.93 to 2.25 Å, and one Ge atom has moved 2.6 Å away from it.", "Where Pt has a partly filled d or f shell, its levels are less sure, since its starting structures and spins come mostly from semilocal functionals, and a hybrid too can misplace such a shell. No run was made at a negative charge, since the search stops where PBEsol shows no level of the defect's own for more electrons, so such a state isn't ruled out.", "In our tests on oxides of Zn, Cd or main-group metals, DD-RSH-CAM's gap was usually wider than the measured one, in nine of them by 0.7 eV on average. So this gap may be too wide, and levels may lie nearer one edge or both than is given."]}, "run_times": ["HSE06 single point, with a search for lower states, in our DFT code (96 atoms): 311 s on 8 vCPUs (AMD EPYC).", "HSE06 relaxation, with a search for lower states, in our DFT code, 6 runs (96 to 97 atoms): 208 to 3,298 s each on 8 vCPUs (AMD EPYC, Intel Xeon).", "HSE06 band edges of the host in our DFT code (6 atoms): 5 s on 16 vCPUs (AMD EPYC).", "HSE06 relaxation of the host's own cell in our DFT code (6 atoms): 18 s on 8 vCPUs (AMD EPYC).", "HSE06 band edges of the host in our DFT code (6 atoms): 11 s on 8 vCPUs (AMD EPYC).", "DD-RSH-CAM single point, with a search for lower states, in our DFT code (96 atoms): 430 s on 8 vCPUs (AMD EPYC).", "DD-RSH-CAM relaxation, with a search for lower states, in our DFT code, 6 runs (96 to 97 atoms): 293 to 2,370 s each on 8 vCPUs (AMD EPYC, Intel Xeon).", "DD-RSH-CAM band edges of the host in our DFT code (6 atoms): 8 s on 16 vCPUs (AMD EPYC).", "DD-RSH-CAM relaxation of the host's own cell in our DFT code (6 atoms): 23 s on 8 vCPUs (AMD EPYC).", "DD-RSH-CAM band edges of the host in our DFT code (6 atoms): 26 s on 8 vCPUs (AMD EPYC).", "HSE06 relaxation, with a search for lower states, in our DFT code, 3 runs (97 atoms): 17 to 32 s each on one H100.", "HSE06 single point, with a search for lower states, in our DFT code (97 atoms): 14 s on one H100.", "DD-RSH-CAM relaxation, with a search for lower states, in our DFT code, 3 runs (97 atoms): 32 to 48 s each on one H100.", "DD-RSH-CAM single point, with a search for lower states, in our DFT code (97 atoms): 27 s on one H100.", "HSE06 single point of a reference in our DFT code (1 atoms): 17 s on 8 vCPUs (AMD EPYC).", "r²SCAN single point, with a search for lower states, in our DFT code, 5 runs (96 to 97 atoms): 53 to 125 s each on 8 vCPUs (AMD EPYC, AMD EPYC 9755, Intel Xeon).", "r²SCAN single point of a reference in our DFT code (1 atoms): 3 s on 8 vCPUs (AMD EPYC).", "G₀W₀ of the host in our DFT code (6 atoms): 12 s on 16 vCPUs (Intel Xeon).", "G₀W₀ of a doped supercell in our DFT code, 3 runs (97 atoms): 61 to 162 s each on 16 vCPUs (AMD EPYC, Intel Xeon)."]}